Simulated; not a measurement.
{"formula": "La2YAlO", "space_group": "P4/mmm", "property": "relaxed structure and formation energy", "method": {"name": "r²SCAN", "program": "dft", "known_error": "On compounds other than oxides and halides in our tests, it missed measured formation enthalpies by 0.06 eV per atom and volumes by 1.6% on average. Its competing phases and elements may have used any of our builds. Put on one zero, their energies agreed within 0.13 meV per atom in nine of ten, but about one magnetic run in fifty ended in another state."}, "notes": ["A learned potential took the relaxation's first steps, and DFT finished it. No distortion of lower symmetry was looked for, except any that an order of spins or orbitals brings, so the crystal may be unstable against one.", "The hull is built from a list of measured and predicted phases of these elements, in the same method. Most of those were relaxed by a learned potential and then loosely by DFT, which in a few left the potential's cell as it was.", "In our tests the cohesive energies of 22 transition metals missed by 0.4 eV per atom on average, and a compound carries its elements' errors in proportion.", "The states at the Fermi level are averaged over about 0.1 eV.", "The formation energy is relative to double hcp La, hcp Y (ferromagnetic in r²SCAN, unlike the real metal; the moments lower that metal by about 40 meV per Y atom), fcc Al and O₂ molecules.", "Our list of phases has no other structure of this formula, so none was compared."], "structure": {"cell": {"a": 5.06, "c": 4.717}, "sites": [["La", "2e", 0, 0.5, 0.5], ["Y", "1a", 0, 0, 0], ["Al", "1c", 0.5, 0.5, 0], ["O", "1b", 0, 0, 0.5]], "relaxed_in": "r²SCAN", "before_relaxation": {"source": "a calculated one from the Alexandria database", "space_group": "P4/mmm", "cell": {"a": 5.054, "c": 4.752}, "sites": [["La", "2e", 0, 0.5, 0.5], ["Y", "1a", 0, 0, 0], ["Al", "1c", 0.5, 0.5, 0], ["O", "1b", 0, 0, 0.5]]}}, "values": {"formation_energy_eV_per_atom": -1.442, "energy_above_hull_meV_per_atom": 51, "cohesive_energy_eV_per_atom": 5.12, "band_gap_eV": 0.0, "states_at_fermi_level_per_eV_per_atom": 0.69, "unenhanced_sommerfeld_coefficient_mJ_per_K2_per_mol_of_atoms": 1.62, "density_g_per_cm3": 5.63, "volume_Å3_per_atom": 24.16, "magnetic_order": "none", "dimensions_of_bonding": 3, "is_polar": false, "nearest_neighbours_Å": {"Y–O": 2.36, "La–O": 2.53, "La–Al": 3.46}, "neighbours": {"La": "2 O at 2.53 Å (180° apart), 4 Y at 3.46 Å, 4 Al at 3.46 Å and 4 La at 3.58 Å", "Y": "2 O at 2.36 Å (180° apart), 8 La at 3.46 Å and 4 Al at 3.58 Å", "Al": "8 La at 3.46 Å and 4 Y at 3.58 Å [cuboctahedron]", "O": "2 Y at 2.36 Å and 4 La at 2.53 Å [OY₂La₄ octahedron]"}, "lowest_mixture_of_other_formulas": [{"formula": "La3Al", "space_group": "P6_3/mmc", "share_of_atoms": 0.489, "formation_energy_eV_per_atom": -0.259, "structure_is_from": "the Materials Project"}, {"formula": "Y2O3", "space_group": "Ia-3", "share_of_atoms": 0.333, "formation_energy_eV_per_atom": -3.871, "structure_is_from": "the Materials Project"}, {"formula": "Y3Al2", "space_group": "I4/mcm", "share_of_atoms": 0.111, "formation_energy_eV_per_atom": -0.4, "structure_is_by_analogy": true}, {"formula": "LaAl", "space_group": "Cmcm", "share_of_atoms": 0.067, "formation_energy_eV_per_atom": -0.466, "structure_is_from": "the Materials Project"}], "energy_above_that_mixture_meV_per_atom": 51}, "notes_on_the_results": {"notes": ["No lower state came from starting with parallel spins."]}, "run_times": {"relaxation_and_ground_state": ["The learned potential PET-MAD, first guess at the structure, which DFT may not use (5 atoms): 10 s on 4 vCPUs (Intel Xeon).", "r²SCAN single point, 5 runs (5 atoms): from 5 s (250 k-points, light settings) to 11 s (686 k-points) on 4 vCPUs (AMD EPYC), summing to 41 s.", "r²SCAN relaxation (5 atoms, 320 k-points, 4 steps): 13 s on 4 vCPUs (AMD EPYC).", "r²SCAN single point with band energies (5 atoms, 360 k-points, bands at 183 k-points): 9 s on 4 vCPUs (AMD EPYC).", "Together these used 4.9 vCPU-minutes."]}}